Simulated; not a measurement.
{"formula": "Mg2Ir5ZnP2", "space_group": "P4/mbm", "property": "Bader charges", "method": {"name": "r²SCAN, with Bader's analysis of the density", "program": "our DFT code", "known_error": "In our tests on over 100 crystals, our DFT code's and VASP's mean charges of an element differed by 0.01 e in the median, and by about 0.3 e at most, in perchlorates, where our DFT code's match a calculation with all the electrons."}, "notes": ["A Bader charge is not an oxidation state: in a salt it's usually smaller, and in an alloy it also counts how the atoms share the space.", "Our own script averages the atoms' charges, and gives any maximum of the density on a bond between two like atoms of a non-metal or metalloid to those atoms.", "Electrons between the atoms, as in an electride, count as an atom's unless the density has a maximum there.", "The values leave out spin–orbit coupling."], "values": {"mean_charges_e": {"Mg": 1.68, "Ir": -0.74, "Zn": 0.45, "P": -0.04}, "mean_basin_volumes_Å3": {"Mg": 5.3, "Ir": 19.8, "Zn": 11.1, "P": 11.9}}, "structure": {"cell": {"a": 9.296, "c": 3.346}, "sites": [["Mg", "4g", 0.1716, 0.6716, 0], ["Ir", "2c", 0, 0.5, 0.5], ["Ir", "8j", 0.0727, 0.2079, 0.5], ["Zn", "2a", 0, 0, 0], ["P", "4g", 0.3692, 0.8692, 0]], "relaxed_in": "r²SCAN", "starting_structure": "a calculated one from the Alexandria database"}, "ground_state": {"method": "r²SCAN", "program": "our DFT code", "energy_above_hull_meV_per_atom": 10, "magnetic_order": "none"}, "run_times": {"this_property": ["Our DFT code, r²SCAN single point with Bader charges (20 atoms, 324 k-points): 24 s on 16 vCPUs (AMD EPYC)."]}}